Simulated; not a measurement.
{"formula": "V4Mo5Cr", "space_group": "P4/mmm", "property": "optical response and colour of a metal", "method": {"name": "r²SCAN", "program": "dft", "known_error": "In our tests on 21 metals, its reflectance near 633 nm missed the measured one by 4 percentage points in the median, but by 19 to 28 in copper, TiN and AuAl₂, and in an earlier test by 38 in VN."}, "notes": ["The spectrum is that of independent particles, without local fields or spin–orbit coupling. The free electrons' damping isn't calculated, but taken as 0.1 eV. The transitions between bands are smeared by 0.1 eV, and their lifetimes, which would smooth peaks and dips, are left out.", "A reflectance is a flat surface's at normal incidence, and the colour is that of its mirror reflection in daylight. They and ε are means over polarisations. The film is free-standing and has that mean ε, and the sunlight is AM1.5G. The sphere is far smaller than the wavelength, and a value for a range is a mean over photon energy. The dip is the lowest clear local minimum from 390 to 750 nm, and its place is only rough.", "The lowest plasmon is taken as the first energy at which ε₁ rises through zero with an ε₂ under 2, or under 5 if that zero is sharp. The strongest peak of energy loss can lie far higher. Over 8 eV ε₁ often grazes zero, so the plasmon can be many eV wide, and another zero could have counted. Its energy hasn't been tested against measurement.", "The remaining notes are on the crystal's structure and ground state.", "r²SCAN puts the magnetic metals Cr, Fe and Co too low in energy beside many of their compounds, so one that has been made can seem unstable, most of all where that element is among its competing phases."], "values": {"unscreened_plasma_energy_of_free_electrons_eV": 7.11, "least_unscreened_plasma_energy_over_polarisations_eV": 6.64, "polarisation_of_plasmon_and_onset": "none, as they are those of the mean ε", "lowest_plasmon_eV": 11.2, "interband_onset_eV": null, "reflectance_percent": {"450 nm": 57, "550 nm": 60, "633 nm": 61, "650 nm": 62}, "permittivity_at_633_nm": {"ε1": -2.3, "ε2": 29}, "dip_in_reflectance": {"wavelength_nm": 440, "reflectance_percent": 56}, "interband_ε2": {"0.5 eV": 56, "0.75 eV": 35, "1 eV": 37, "1.25 eV": 37, "1.5 eV": 33, "2 eV": 28, "3 eV": 25, "5 eV": 15}, "plasmonic_quality_−ε1/ε2_at_633_nm": 0.08, "colour_CIELAB": {"L*": 82, "a*": 0, "b*": 2, "C*": 2}, "sunlight_absorbed_by_an_opaque_piece_percent": 33, "daylight_through_a_10_nm_film_percent": 15, "width_of_hyperbolic_range_eV": 0.0, "absorption_of_a_small_sphere_in_water_um2_per_um3": {"400 to 700 nm": 9.7, "700 to 1350 nm": 3.8}, "mean_interband_ε2_from_800_to_2500_nm": 38}, "structure": {"cell": {"a": 3.045, "c": 15.248}, "sites": [["V", "2g", 0, 0, 0.1005], ["V", "2g", 0, 0, 0.3012], ["Mo", "1c", 0.5, 0.5, 0], ["Mo", "2h", 0.5, 0.5, 0.2017], ["Mo", "2h", 0.5, 0.5, 0.4029], ["Cr", "1b", 0, 0, 0.5]], "relaxed_in": "r²SCAN", "starting_structure": "a calculated one from the Alexandria database"}, "ground_state": {"method": "r²SCAN", "program": "dft", "energy_above_hull_meV_per_atom": 44, "magnetic_order": "none"}, "notes_on_the_results": {"notes": ["The free electrons' plasma energy is 7.11 eV (7.3 across c and 6.6 along c). The mean ε₁ first rises through zero at 2.75 eV, but with an ε₂ of 24 that is too damped to count as a plasmon. The lowest zero that is sharp, or has little loss, is the plasmon at 11.20 eV.", "Up to 8 eV, the mean ε₂ of the transitions between bands has a local peak of 4.6 at 7.5 eV. It is already over 1 at 0.3 eV, the lowest energy that is looked at, so no onset is given. A clear window, in which it stays under 1 just above the plasmon, is looked for only where the plasmon lies under 5 eV.", "The absorption of a small sphere of it in water has no strong, clear peak between 0.5 and 5 eV, but rises to 23 μm² per μm³ by 5 eV. The sphere's plasmon needs ε₁ near −3.5 and a small ε₂.", "From 2.10 eV to 2.20 eV, ε₁ is negative for one polarisation and positive for another, and that is the widest of several such stretches. But to count as hyperbolic it has to be larger in size than ε₂ in both, and no such range is 0.05 eV wide. Within that stretch it comes nearest at 2.16 eV, where ε is −1.4 + 29i across c and 0.24 + 29i along c."]}, "run_times": {"this_property": ["r²SCAN single point with independent-particle optics (10 atoms, 392 k-points, 164 bands, k·p interpolation between the k-points): 2.6 min on 4 vCPUs (AMD EPYC)."]}}